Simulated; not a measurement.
{"formula": "RbCeZnS3", "space_group": "Cmcm", "property": "refractive index and optical absorption", "method": {"name": "r²SCAN+rVV10 by independent particles, moved to HSE06's gap, without excitons, local fields, phonons or spin–orbit coupling", "program": "dft", "known_error": "We have no test on magnets, and in our tests on 54 other crystals with direct gaps over 1.2 eV, it missed the refractive index measured below the gap by 3% on average."}, "notes": ["Spin–orbit coupling, which is left out, splits a partly filled f shell, and may change the gap and this spectrum markedly.", "The onsets share the error of HSE06's gap. We have no test on such magnets, and in our tests on 44 magnetic insulators of 3d metals HSE06 missed the measured gap by 0.7 eV on average.", "The remaining notes are on the crystal's structure and ground state.", "r²SCAN leaves the 4f electron of trivalent Ce at the Fermi level, which can make an insulator a metal. A partly filled 4f shell has several states in r²SCAN, and a calculation can end in one that is up to 0.1 eV per atom above the lowest.", "r²SCAN+rVV10 can choose the wrong magnetic order, or give one to a crystal that really has none."], "caution": "Some of these results are doubtful; see the notes after them.", "structure": {"cell": {"a": 4.12, "b": 14.358, "c": 10.957}, "sites": [["Rb", "4c", 0, 0.259, 0.25], ["Ce", "4a", 0, 0, 0], ["Zn", "4c", 0, 0.5397, 0.25], ["S", "4c", 0, 0.9439, 0.25], ["S", "8f", 0, 0.3755, 0.572]], "relaxed_in": "r²SCAN+rVV10", "starting_structure": "a calculated one from the Open Quantum Materials Database"}, "values": {"refractive_index_at_long_wavelengths": 2.01, "electronic_permittivity": 4.03, "refractive_index_at_589_nm": 2.06, "refractive_index_at_589_nm_by_polarisation": {"along a": 2.1, "along b": 1.98, "along c": 2.09}, "birefringence_at_long_wavelengths": 0.105, "birefringence_at_589_nm": 0.119, "abbe_number": 28, "onset_of_direct_absorption_at_1_per_μm_eV": 3.34, "onset_above_band_gap_eV": 0.04, "onset_of_direct_absorption_at_10_per_μm_eV": 5.54, "direct_absorption_at_589_nm_per_μm": 0, "efficiency_of_an_ideal_solar_cell_0.5_μm_thick_by_direct_absorption_percent": 1.4}, "ground_state": {"method": "r²SCAN+rVV10", "program": "dft", "energy_above_hull_meV_per_atom": 20, "magnetic_order": "antiferromagnetic", "kind_of_order_is_decided_in_this_method": false}, "notes_on_the_results": {"notes": ["Every transition is moved up by 2.25 eV, which makes the least direct gap 3.30 eV, as in HSE06. That is also its band gap.", "The transition across r²SCAN+rVV10's least direct gap is forbidden or nearly so: its Kane energy 2|p|²/m is under 0.01 eV. No transition at that point up to 3.0 eV higher has a mean Kane energy of 1 eV.", "Some polarisation reaches 1 per μm at 3.32 eV, and at 3.90 eV all of them do, a spread of 0.58 eV. By axis, it is first reached at 3.32 eV along a, 3.90 eV along b and 3.33 eV along c. In between, the strongest absorption falls back to 1.3 per μm, at 3.45 eV.", "Up to 10 eV, the mean ε₂, smoothed by 0.1 eV, has peaks of 0.25 at 4.0 eV, 6.6 at 7.1 eV and 7.0 at 9.2 eV.", "The shift exceeds the gap that it corrects, so the strength of the absorption near the edge is uncertain. Where that absorption is strong, the index is uncertain too, even at long wavelengths. In a magnet one shift for all transitions is crude, and those within an ion's own shell, which colour many such crystals, are missing. r²SCAN+rVV10 misplaces the f levels of Ce, so the transitions from or to them are unreliable.", "The remaining notes are on the crystal's structure and ground state.", "The magnetic order is undecided, since the lowest states are too close to rank with confidence.", "The gap depends on the order: in r²SCAN+rVV10 and on the same k-points, another state, with a net moment of 1.0 μB per formula unit, has a gap that is 0.13 eV narrower.", "Beside the open 4f shell of trivalent Ce, the gap in r²SCAN+rVV10 usually opens at the 4f levels, and one of this size was typically a third of HSE06's in our tests."]}, "run_times": {"this_property": ["HSE06 single point with band energies (24 atoms, 12 k-points, bands at 8 k-points, spin-polarised): 9.6 min on 32 vCPUs (AMD EPYC).", "r²SCAN+rVV10 single point with independent-particle optics, 2 runs (24 atoms, 72 k-points, spin-polarised): 2.6 min (1 k-point for the optics, 85 empty bands) and 40 min (164 empty bands, k·p interpolation between the k-points) on 16 vCPUs.", "Together these used 16 vCPU-hours."]}}